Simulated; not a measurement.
{"formula": "BiMnSbO6", "space_group": "P4_2nm", "property": "electric field gradients and quadrupole couplings", "method": {"name": "r²SCAN+U (U = 1.7 eV on Mn)", "program": "dft", "known_error": "In our tests on 74 crystals, none a known magnet or with a U, 83 quadrupole couplings lay typically 10% from the measured ones, but small ones can be far off, and in four salts with nearly degenerate d orbitals Fe's Mössbauer splittings were mostly 1.6 to 3 times too large."}, "notes": ["The gradients are for atoms at rest. Vzz is the tensor's principal value of largest size. A coupling is the size of eQVzz/h, for the isotope's tabulated quadrupole moment Q (Stone, IAEA, INDC(NDS)-0833, 2021, and for Bi arXiv:2503.19488). A site's number counts its element's sites in the structure's order. The gradients are calculated with harder PAW data than usual, which can change the gradients at elements other than Bi by about a tenth.", "Spin–orbit coupling is left out, which can move the gradients at and beside Bi and Sb. In our tests it moved some heavy elements' by next to nothing, and Bi's in Bi₂Se₃ by over half.", "The gradients are those of the magnetic state, whose order, uneven filling of the orbitals or slight distortion can give a site a gradient or an asymmetry that the structure's symmetry forbids. Where it makes a site's atoms differ, the largest is given. An NQR line leaves out the hyperfine field of that order, which would split it.", "The remaining notes are on the crystal's structure and ground state.", "r²SCAN+U can choose the wrong magnetic order, or give one to a crystal that really has none."], "caution": "Some of these results are doubtful; see the notes after them.", "values": {"sites": {"Bi": {"Vzz_1e21_V_per_m2": 14.9, "asymmetry": 0.18, "Vzz_axis": "at right angles to c", "isotope": "209Bi", "quadrupole_coupling_size_MHz": 153, "highest_NQR_line_MHz": 25.4}, "Mn": {"Vzz_1e21_V_per_m2": 3.07, "asymmetry": 0.47, "isotope": "55Mn", "quadrupole_coupling_size_MHz": 24.5, "highest_NQR_line_MHz": 7.07}, "Sb": {"Vzz_1e21_V_per_m2": 6.74, "asymmetry": 0.01, "isotope": "121Sb", "quadrupole_coupling_size_MHz": 88.4, "highest_NQR_line_MHz": 26.5}, "O1": {"Vzz_1e21_V_per_m2": -11.3, "asymmetry": 0.8, "isotope": "17O", "quadrupole_coupling_size_MHz": 6.98, "highest_NQR_line_MHz": 1.91}, "O2": {"Vzz_1e21_V_per_m2": -12.4, "asymmetry": 0.34, "isotope": "17O", "quadrupole_coupling_size_MHz": 7.67, "highest_NQR_line_MHz": 2.25}, "O3": {"Vzz_1e21_V_per_m2": -11.4, "asymmetry": 0.78, "isotope": "17O", "quadrupole_coupling_size_MHz": 7.06, "highest_NQR_line_MHz": 1.94}}}, "structure": {"cell": {"a": 4.773, "c": 9.79}, "sites": [["Bi", "2a", 0, 0, 0], ["Mn", "2a", 0, 0, 0.3298], ["Sb", "2a", 0, 0, 0.6659], ["O", "4c", 0.1844, 0.1844, 0.5053], ["O", "4c", 0.197, 0.197, 0.8219], ["O", "4c", 0.2056, 0.2056, 0.1691]], "relaxed_in": "r²SCAN+U (U = 1.7 eV on Mn)", "starting_structure": "a calculated one from the Alexandria database"}, "ground_state": {"method": "r²SCAN+U", "program": "dft", "energy_above_hull_meV_per_atom": 158, "magnetic_order": "antiferromagnetic", "kind_of_order_is_decided_in_this_method": false}, "notes_on_the_results": {"notes": ["By Löwdin's projections, Bi's p orbital along the axis of Vzz holds 0.53 electrons, and the two across it 0.55 each on average. These counts move charge from anions to cations, so they compare only between sites with like neighbours, and to about 0.03 electron. In our tests an imbalance of under 0.2 electron followed the gradient poorly.", "At Mn, Sb, O1, O2 and O3, a coarser mesh of k-points may change the gradient by up to a quarter, or by 0.04 × 10²¹ V/m² where it is small.", "The remaining notes are on the crystal's structure and ground state.", "The crystal lies 158 meV per atom above another structure of this formula, one built by analogy with a form of BiMnTeO₆, in space group P-31c.", "The electrons with a U may settle in several states, and this is the lowest that a search found in this cell.", "The crystal comes out as a metal with its U, which suits insulators: a U favours moments, and an order of charges or orbitals that would open a gap can be missed."]}, "run_times": {"this_property": ["r²SCAN+U single point with electric field gradients, 2 runs (36 atoms, spin-polarised, 800 eV cutoff): 93 s (147 k-points) and 2.3 min (243 k-points) on 16 vCPUs (AMD EPYC).", "r²SCAN+U single point (36 atoms, 256 k-points, spin-polarised): 94 s on 16 vCPUs (AMD EPYC).", "Together these used 86 vCPU-minutes."]}}